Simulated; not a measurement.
{"formula": "Rb2Pb(CO3)2", "space_group": "R-3m", "property": "band gap", "method": {"name": "HSE06, without phonons or spin–orbit coupling, but for the values that name the coupling", "program": "dft", "known_error": "In our tests on 56 compounds of Tl, Pb or Bi, HSE06 without spin–orbit coupling missed the measured gap by 0.5 eV on average, and was usually too wide."}, "notes": ["HSE06's band edges were sought on its k-mesh, at points where the ground state's bands lie at or near their edges, and where its own levels pointed to a narrower gap. So a place that symmetry doesn't fix is usually taken from those bands, and is only rough.", "The change that spin–orbit coupling makes to the gap is from HSE06 made self-consistent with it.", "In our tests on 16 gaps under 4 eV, HSE06 with the coupling was 0.2 eV narrower than measured on average, and it can be 1 eV narrower in an ionic crystal.", "Coordinates of k are in the reciprocal axes of the conventional cell."], "structure": {"cell": {"a": 5.59, "c": 19.659}, "sites": [["Rb", "6c", 0, 0, 0.2055], ["Pb", "3a", 0, 0, 0], ["C", "6c", 0, 0, 0.4153], ["O", "18h", 0.1334, 0.8666, 0.5839]], "relaxed_in": "r²SCAN", "starting_structure": "a calculated one, made by putting other elements into a structure from the Materials Project or the Crystallography Open Database and relaxing it with the learned potential PET-OMat"}, "values": {"band_gap_eV": 4.93, "gap_type": "indirect", "valence_top_at": "near k = (0.33, 0.33, 0)", "conduction_bottom_at": "zone-boundary point k = (0.5, 0, 0.5)", "least_direct_gap_eV": 5.09, "least_direct_gap_at": "zone-boundary point k = (0.5, 0, 0.5)", "band_gap_with_spin_orbit_eV": 4.57, "least_direct_gap_with_spin_orbit_eV": 4.73}, "ground_state": {"method": "r²SCAN", "program": "dft", "energy_above_hull_meV_per_atom": 16, "band_gap_eV": 3.8, "band_gap_with_spin_orbit_eV": 3.47, "magnetic_order": "none"}, "run_times": {"this_property": ["HSE06 single point with band energies, 2 runs (11 atoms, bands at 2 k-points): 6 s (36 k-points) and 6 s (25 k-points) on 16 vCPUs (AMD EPYC).", "HSE06+SOC single point with band energies (11 atoms, 25 k-points, bands at 2 k-points): 70 s on 16 vCPUs (Intel Xeon).", "Together these used 22 vCPU-minutes."]}}